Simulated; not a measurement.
{"formula": "Sr2CaRh", "space_group": "Cmcm", "property": "electric field gradients and quadrupole couplings", "method": {"name": "r²SCAN+rVV10", "program": "dft", "known_error": "In our tests on 74 crystals, 83 quadrupole couplings of various elements lay typically 10% from the measured ones, and within 25% four times in five, though small ones can be far off."}, "notes": ["The gradients are for atoms at rest. Vzz is the tensor's principal value of largest size. A coupling is the size of eQVzz/h, for the isotope's tabulated quadrupole moment Q (Stone, IAEA, INDC(NDS)-0833, 2021)."], "caution": "Some of these results are doubtful; see the notes after them.", "structure": {"cell": {"a": 4.131, "b": 13.457, "c": 9.893}, "sites": [["Sr", "8f", 0, 0.1473, 0.071], ["Ca", "4c", 0, 0.4052, 0.25], ["Rh", "4c", 0, 0.7628, 0.25]], "relaxed_in": "r²SCAN+rVV10", "starting_structure": "a calculated one from the Alexandria database"}, "values": {"sites": {"Sr": {"Vzz_1e21_V_per_m2": 3.01, "asymmetry": 0.45, "isotope": "87Sr", "quadrupole_coupling_size_MHz": 22.2, "highest_NQR_line_MHz": 3.64}, "Ca": {"Vzz_1e21_V_per_m2": 2.22, "asymmetry": 0.37, "Vzz_axis": "along c", "isotope": "43Ca", "quadrupole_coupling_size_MHz": 2.19, "highest_NQR_line_MHz": 0.462}, "Rh": {"Vzz_1e21_V_per_m2": -1.53, "asymmetry": 0.26}}}, "ground_state": {"method": "r²SCAN+rVV10", "program": "dft", "energy_above_hull_meV_per_atom": 36, "magnetic_order": "none"}, "notes_on_the_results": {"notes": ["At Sr and Rh, a coarser mesh of k-points may change the gradient by up to a quarter, or by 0.04 × 10²¹ V/m² where it is small."]}, "run_times": {"this_property": ["r²SCAN+rVV10 single point with electric field gradients, 2 runs (8 atoms): 16 s (800 k-points) and 23 s (1,470 k-points) on 16 vCPUs (AMD EPYC)."]}}